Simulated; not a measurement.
{"formula": "Hf2NiAg3", "space_group": "P4mm", "property": "electric field gradients and quadrupole couplings", "method": {"name": "r²SCAN", "program": "our DFT code", "known_error": "In our tests on 74 crystals, none a known magnet or with a U, 83 quadrupole couplings lay typically 10% from the measured ones, but small ones can be far off, and in four salts with nearly degenerate d orbitals Fe's Mössbauer splittings were mostly 1.6 to 3 times too large."}, "notes": ["The gradients are for atoms at rest. Vzz is the tensor's principal value of largest size. A coupling is the size of eQVzz/h, for the isotope's tabulated quadrupole moment Q (Stone, IAEA, INDC(NDS)-0833, 2021). A site's number counts its element's sites in the structure's order.", "Spin–orbit coupling is left out, which can move the gradients at and beside Hf. In our tests it moved some heavy elements' by next to nothing, and Bi's in Bi₂Se₃ by over half.", "The gradient at Ni is less sure than the known error says. In our repeats of gradients over 0.3 × 10²¹ V/m² that passed our other checks, our DFT code's and VASP's sizes differed by over a quarter at 17 of 48 sites of Ni and 12 of 44 of Ir, against 4% of all others.", "The gradients are those of the magnetic state, whose order, uneven filling of the orbitals or slight distortion can give a site a gradient or an asymmetry that the structure's symmetry forbids. Where it makes a site's atoms differ, the largest is given. An NQR line leaves out the hyperfine field of that order, which would split it.", "The remaining notes are on the crystal's structure and ground state.", "r²SCAN can give a metal moments that are too large, or that the real one lacks, and can choose the wrong order."], "caution": "Some of these results are doubtful; see the notes after them.", "structure": {"cell": {"a": 3.425, "c": 8.827}, "sites": [["Hf", "1a", 0, 0, 0], ["Hf", "1b", 0.5, 0.5, 0.4733], ["Ni", "1a", 0, 0, 0.3332], ["Ag", "1a", 0, 0, 0.6558], ["Ag", "1b", 0.5, 0.5, 0.1692], ["Ag", "1b", 0.5, 0.5, 0.8205]], "relaxed_in": "r²SCAN", "starting_structure": "a guess, made by putting other elements into a known structure and scaling its cell"}, "values": {"sites": {"Hf1": {"Vzz_1e21_V_per_m2": 8.29, "asymmetry": 0.0, "Vzz_axis": "along c (along its bonds to Ag and Ni)", "isotope": "177Hf", "quadrupole_coupling_size_MHz": 676, "highest_NQR_line_MHz": 145}, "Hf2": {"Vzz_1e21_V_per_m2": 9.11, "asymmetry": 0.0, "Vzz_axis": "along c (towards a neighbouring Ag)", "isotope": "177Hf", "quadrupole_coupling_size_MHz": 742, "highest_NQR_line_MHz": 159}, "Ni": {"Vzz_1e21_V_per_m2": -1.56, "asymmetry": 0.0, "isotope": "61Ni", "quadrupole_coupling_size_MHz": 6.11, "highest_NQR_line_MHz": 3.06}, "Ag1": {"Vzz_1e21_V_per_m2": -5.26, "asymmetry": 0.0}, "Ag2": {"Vzz_1e21_V_per_m2": 1.8, "asymmetry": 0.0}, "Ag3": {"Vzz_1e21_V_per_m2": null}}}, "ground_state": {"method": "r²SCAN", "program": "our DFT code", "energy_above_hull_meV_per_atom": 107, "magnetic_order": "antiferromagnetic", "kind_of_order_is_decided_in_this_method": false}, "notes_on_the_results": {"notes": ["In 10²¹ V/m², Vzz comes out as −0.16 (asymmetry 0.00) at Ag3. That isn't given as a value, since it changes much with the k-points.", "At Ni, Ag1 and Ag2, a coarser mesh of k-points may change the gradient by up to a quarter, or by 0.04 × 10²¹ V/m² where it is small.", "The remaining notes are on the crystal's structure and ground state.", "The magnetic order is undecided, since the lowest states are too close to rank with confidence."]}, "run_times": {"this_property": ["Our DFT code, r²SCAN single point with electric field gradients, 2 runs (12 atoms, spin-polarised): 81 s (400 k-points) and 3.7 min (900 k-points) on 16 vCPUs (AMD EPYC)."]}}